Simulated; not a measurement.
{"molecule": "MoF4", "what": "The cross section and rate for the ionisation of molybdenum tetrafluoride by electrons, with its polarisability, in the gas", "formula": "F4Mo", "about": "Each species is calculated as one molecule in vacuum, in its lowest form found. Molecules are chosen to fill series, and some have never been made.", "series": ["The ions of MF4, in the gas", "The ions of MoF3X, in the gas", "The ions of MoX4, in the gas", "The ions of MoHₙF4, in the gas", "The ions of MoH₄₋ₙFₙ, in the gas", "The ions of MoMe₄₋ₙFₙ, in the gas", "The ions of MoFₙ, in the gas", "The ions of MoF4Clₙ, in the gas", "The ions of MoF₄₋ₙClₙ, in the gas", "The ions of MoF₄₋ₙ(NH2)ₙ, in the gas", "The ions of MoF₄₋ₙ(OH)ₙ, in the gas"], "method": {"structure": "The lowest form found of the neutral, a triplet, from starts that the learned potential OrbMol-v2 proposed. It was relaxed in ωB97X-D3(BJ), in PySCF.", "cross_section": "The binary-encounter-Bethe (BEB) model of Kim and Rudd (Phys. Rev. A 50, 3954), a formula with no fitted constant, on the binding and kinetic energies of Hartree–Fock orbitals from PySCF 2.15.1. Those are in def2-TZVP. The level with the largest share (99%) of the orbital that ωB97X-D3(BJ)'s ion lacks is moved to ωB97M-V's vertical ionisation energy, as is any that lies above that, and the others keep Hartree–Fock's energies, which are often too deep. The rates depend strongly on those levels, so they're rougher than the peak. It's the total over all the ions that a collision gives, but leaves out excitation followed by autoionisation. Orbitals of like energies are listed together. Atoms beyond Ne have that basis uncontracted, and SBKJC core potentials, after Huo and Kim (Chem. Phys. Lett. 319, 576). Ionisation from those cores is left out.", "on_G₀W₀'s_levels": "The same sum, on ωB97X-D3(BJ)'s orbitals in that basis, with their binding energies from PySCF's G₀W₀ (density-fitted, by analytic continuation), and with no level moved. Each estimates a band of the photoelectron spectrum, without spin–orbit coupling, though beyond about 20 eV a real band often breaks up into satellites. Levels that DFT puts deeper than 40 eV only keep DFT's energies, and are marked so. A level's make-up is Löwdin's, in the free atoms' orbitals. Each spin has levels of its own, which only roughly stand for the ion's multiplets.", "dipole_and_polarisability": "ωB97M-V without its VV10 term, in PySCF, with all electrons in x2c-TZVPPall and diffuse functions. The polarisability is the electronic part alone, from the dipole in small static fields."}, "checks_against_measurements": ["On 1 measured peak cross section of a transition metal's compound, BEB on Hartree–Fock's levels is off by 0.30 Å² (2.0%), but that is too few to judge. BEB on G₀W₀'s levels is off by 9.7%.", "The rates, and the cross sections away from the peak, aren't checked.", "On 23 measured first photoelectron bands of transition metals' compounds (mostly closed shells), G₀W₀ is off by a mean of 0.25 eV (2.6%) and at most 0.7 eV, which passes the limit of 5% that was set beforehand. Their deeper levels aren't checked.", "On 16 measured polarisabilities (of hydrides, halides, three metallocenes and OsO4), ωB97M-V is off by a mean of 0.31 Å³ (3.6%), which passes the limit of 6% that was set beforehand, as do its trends. It had no case like this one, so this counts as unchecked."], "doubts": ["Some of these results are doubtful; see the notes after them."], "vertical_ionisation_energy_eV": {"ωB97M-V": 10.12, "PBE0-D3(BJ)": 10.06, "r²SCAN-D4": 9.62, "B2GP-PLYP-D3(BJ)": 9.91, "CCSD(T)": 10.01}, "Hartree–Fock_orbitals_[binding_eV,kinetic_eV,electrons]": [[13.3, 83.0, 2, "moved to the ionisation energy"], [17.8, 82.8, 6], [18.3, 84.8, 6], [18.8, 78.5, 4], [19.5, 78.7, 6], [20.5, 68.2, 2], [42.6, 106.5, 7], [43.2, 105.9, 1], [53.8, 51.5, 3], [57.6, 50.7, 3], [85.3, 33.2, 1], [88.5, 32.9, 1], [715.9, 1013.4, 8]], "BEB_cross_section_Å²": {"12 eV": 0.127, "15 eV": 0.327, "20 eV": 0.862, "30 eV": 3.11, "50 eV": 5.6, "70 eV": 6.76, "100 eV": 7.39, "200 eV": 6.96, "500 eV": 4.69, "1000 eV": 3.01}, "its_peak": {"eV": 120, "Å²": 7.47}, "BEB_rate_coefficient_for_Maxwellian_electrons_m³_per_s": {"kT = 2 eV": {"value": 6e-17, "with_the_methods'_highest_and_lowest_ionisation_energies": [6e-17, 8.1e-17]}, "kT = 3 eV": {"value": 5.2e-16, "with_the_methods'_highest_and_lowest_ionisation_energies": [5.2e-16, 6.3e-16]}, "kT = 5 eV": {"value": 4.2e-15, "with_the_methods'_highest_and_lowest_ionisation_energies": [4.2e-15, 4.6e-15]}, "kT = 10 eV": {"value": 3e-14, "with_the_methods'_highest_and_lowest_ionisation_energies": [3e-14, 3.2e-14]}}, "on_G₀W₀'s_levels": {"G₀W₀_levels_[binding_eV,kinetic_eV,electrons,make-up]": [[10.1, 81.5, 2, "63% Mo 4d, 33% F 2p"], [15.2, 86.2, 3, "100% F 2p"], [15.6, 85.2, 6, "99% F 2p"], [15.9, 84.7, 3, "98% F 2p"], [16.4, 73.7, 2, "81% F 2p"], [16.5, 83.6, 2, "95% F 2p"], [17.2, 69.1, 2, "67% F 2p, 33% Mo 4d"], [17.2, 78.9, 6, "78% F 2p"], [36.5, 108.3, 7, "91% F 2s"], [37.6, 107.1, 1, "90% F 2s"], [48.2, 50.5, 3, "95% Mo 4p", "DFT's"], [49.8, 50.4, 3, "96% Mo 4p", "DFT's"], [76.0, 33.2, 2, "98% Mo 4s", "DFT's"], [674.3, 1012.9, 8, "100% F 1s", "DFT's"]], "BEB_cross_section_Å²": {"12 eV": 0.129, "15 eV": 0.332, "20 eV": 1.68, "30 eV": 4.41, "50 eV": 7.24, "70 eV": 8.5, "100 eV": 9.1, "200 eV": 8.34, "500 eV": 5.51, "1000 eV": 3.51}, "its_peak": {"eV": 112, "Å²": 9.13}, "BEB_rate_coefficient_for_Maxwellian_electrons_m³_per_s": {"kT = 2 eV": 7.4e-17, "kT = 3 eV": 7.4e-16, "kT = 5 eV": 6.3e-15, "kT = 10 eV": 4.3e-14}, "agreement": "Its first level, at 10.11 eV, is within 1% of ωB97M-V's vertical ionisation energy. Its peak is 22% above that on Hartree–Fock's levels, and its rate at kT = 3 eV is 42% above theirs."}, "in_ωB97M-V": {"dipole_moment_D": 0.02, "mean_polarisability_Å³": 5.59}, "atoms_in_ωB97X-D3(BJ)_Å": "Mo 0.000 0.000 0.000; F 0.342 -1.697 -0.655; F -1.810 0.174 0.345; F 0.507 1.260 -1.257; F 0.956 0.265 1.562", "notes_on_the_results": {"doubts": ["CCSD(T) is unsure, since its triples move it by 0.65 eV for the vertical ionisation energy."]}, "run_times": ["ωB97X-D3(BJ) relaxations of a neutral species, with its vibrations, and its single points in four functionals and with spin–orbit coupling, and its ions at that structure, its Hartree–Fock orbitals and its dipole in small fields, in PySCF (5 atoms): 921 s on 4 vCPUs (AMD EPYC).", "ωB97X-D3(BJ) single points of a neutral and its cation, with the neutral's Hartree–Fock orbitals and G0W0 levels, in PySCF (5 atoms): 75 s on 4 vCPUs (Intel Xeon)."]}